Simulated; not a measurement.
{"formula": "Ni3(PO4)2", "space_group": "Cmce", "property": "magnetic ground state among collinear orders", "method": {"name": "r²SCAN+U (U = 2.4 eV on Ni)", "program": "dft", "known_error": "On oxides and halides with a U in our tests, it told rightly whether a magnet has a net moment or is an antiferromagnet in 158 of 184, missed measured ordered moments by 0.3 μB on average, and gave an order to 10 of 11 that really have none. Its competing phases and elements may have used any of our builds. Put on one zero, their energies agreed within 0.13 meV per atom in nine of ten, but about one magnetic run in fifty ended in another state."}, "notes": ["The moments are spins alone, and a site's is that within a sphere whose radius is about 0.4 of its atom's shortest bond.", "A label such as Ni1 counts that element's sites, in the structure's order.", "In our tests on oxides of divalent Mn or Ni, the gap in r²SCAN with a U was mostly too narrow, by up to 1.8 eV."], "caution": "Some of these results are doubtful; see the notes after them.", "structure": {"cell": {"a": 5.801, "b": 10.952, "c": 7.917}, "sites": [["Ni", "4a", 0, 0, 0], ["Ni", "8e", 0.25, 0.135, 0.25], ["P", "8f", 0, 0.1236, 0.6166], ["O", "8f", 0, 0.0098, 0.7421], ["O", "8f", 0, 0.2407, 0.7241], ["O", "16g", 0.2194, 0.1202, 0.5079]], "relaxed_in": "r²SCAN+U (U = 2.4 eV on Ni)", "starting_structure": "a calculated one from the Alexandria database"}, "values": {"magnetic_order": "ferrimagnetic", "kind_of_order_is_decided_in_this_method": false, "net_moment_μB_per_formula_unit": 2.0, "magnetisation_T": 0.19, "site_moments_μB": {"Ni1": 1.72, "Ni2": [1.71, -1.71], "O1": [0.08, -0.02], "O2": [0.07, -0.07], "O3": [0.05, 0.01]}, "list_of_orders": [{"order": "spins opposed in none of the Ni1–Ni2 pairs at 2.86 Å, all at 4.69 Å, all of the Ni2–Ni2 pairs at 4.69 Å and none of the Ni1–Ni1 pairs at 4.91 Å", "energy_meV_per_magnetic_atom": -3.5}, {"order": "the ground state's order (spins opposed in half of the Ni1–Ni2 pairs at 2.86 Å, half at 4.69 Å, all of the Ni2–Ni2 pairs at 4.69 Å and none of the Ni1–Ni1 pairs at 4.91 Å)", "energy_meV_per_magnetic_atom": -3.2}, {"order": "spins opposed in half of the Ni1–Ni2 pairs at 2.86 Å, half at 4.69 Å, all of the Ni2–Ni2 pairs at 4.69 Å and all of the Ni1–Ni1 pairs at 4.91 Å", "energy_meV_per_magnetic_atom": -3.1}, {"order": "spins opposed in all of the Ni1–Ni2 pairs at 2.86 Å, none at 4.69 Å, all of the Ni2–Ni2 pairs at 4.69 Å and none of the Ni1–Ni1 pairs at 4.91 Å", "energy_meV_per_magnetic_atom": -0.1}, {"order": "parallel spins", "energy_meV_per_magnetic_atom": 0}]}, "ground_state": {"method": "r²SCAN+U", "program": "dft", "energy_above_hull_meV_per_atom": 23}, "notes_on_the_results": {"notes": ["By their coarse meshes of k-points, the list's energies can be several meV off.", "The crystal lies 23 meV per atom above another structure of this formula, a measured one (COD 9005770) in space group P2_1/c.", "The magnetic order is undecided, since the lowest states are too close to rank with confidence. One of them has opposed spins and no net moment, and the values are for another. Spins are opposed in half of the Ni1–Ni2 pairs at 2.86 Å and in none of the Ni2–Ni2 pairs at 2.90 Å.", "No state is clearly lower than this one, of those found from 19 collinear starts. The list's distances and energies, per Ni, are from rougher runs with fewer k-points, on the structure relaxed from parallel spins. With the full k-points, and relaxed only where that promised a gain, this state lies 3.2 meV per Ni below parallel spins. Relaxing this order promised next to no gain, so its structure is the one to which the parallel start relaxed. The gap depends on the order: in r²SCAN+U and on the same k-points, another state, with opposed spins and no net moment, has a gap that is 0.07 eV narrower. The list leaves out further states, from −2.4 up."]}}